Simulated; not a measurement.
{"material": "amorphous SiO₂/largely crystalline HfO₂ with an oxide layer of 75% La and 25% Li", "family": "dipole layers between amorphous silica and largely crystalline hafnia", "design": {"dopant": "La", "codopant": "Li", "share": 25}, "added_cations_1e14_per_cm2": {"La": 5.44, "Li": 1.81}, "method": "Learned potentials made this structure. NEP89 quenched the two films, and PET-MAD relaxed them, and then, with every mass set to 25 u, melted the middle of the stack at 5000 K, held it at 3200 K for 4.5 ps, cooled it to 1400 K in 9 ps and then to 100 K, and relaxed it. r²SCAN at 500 eV (PAW, Γ point, dipole correction) then relaxed it for up to 12 steps, towards 0.12 eV/Å. Atoms tagged 0 stayed where the potentials put them, and those tagged 2 moved as one body. The undoped stacks' and crystalline oxides' values were calculated beforehand in the DFT code, with the same PAW files. A threshold shift is the vacuum step of a blank, which is the same stack with a layer of HfO₂, less this stack's.", "check_against_measurements": "This method missed its check: for six elements, differences between mean shifts were 0.32 V off, where 0.25 was allowed and predicting no change gives 0.44. That supports a large change's direction, and not its size. The other quantities are unchecked. No measured shift was compared for Li.", "limits": "There is no silicon channel, gate metal or fixed charge, and the layer was put at the interface by hand. The potentials have no explicit long-range electrostatics. PET-MAD's energies favour large dipoles more than r²SCAN's do, so it probably exaggerates differences between layers. The slab's free faces can set its gap. The melt's height is fixed by an assumed volume for each oxide, which the added thickness mostly repeats.", "note": "This is one small glass. Its step scatters from glass to glass by 0.6 to 1.2 V, depending on the layer, so only the mean of many is a prediction. A state's shares are as the DFT code divides it among the atoms, and another division would give other shares.", "zero_of_the_shifts": "The blank only adds HfO₂ to HfO₂, which should shift nothing, yet its vacuum step lies 0.26 ± 0.05 V from that of the stack with no layer, for an unknown cause. So the zero of these shifts is unsure by about that much, and those from the blank were mostly more negative than the measured ones.", "threshold_shift_of_all_cells_V": {"mean": -0.738, "standard_error": 0.068, "cells": 127, "mean_from_the_stack_with_no_layer": -0.471}, "r2SCAN": {"vacuum_step_hafnia_less_silica_eV": -0.825, "slab_gap_eV": 4.339, "highest_filled_state_shares": {"O": 0.96, "Si": 0.0, "Hf": 0.04, "Li": 0.0, "La": 0.0}, "lowest_empty_state_shares": {"O": 0.4, "Si": 0.0, "Hf": 0.59, "Li": 0.0, "La": 0.0}, "threshold_shift_V": -1.178, "largest_force_left_eV_per_angstrom": 0.081, "dopants": {"La": {"effective_coordination_number": 5.57, "oxygen_bond_angstrom": 2.434, "share_of_its_oxygens_on_Si": 0.5, "share_of_its_oxygens_on_Hf": 0.54}, "Li": {"effective_coordination_number": 2.98, "oxygen_bond_angstrom": 1.966, "share_of_its_oxygens_on_Si": 0.67, "share_of_its_oxygens_on_Hf": 0.33}}, "Si_O_Si_bridges": 39, "oxygens_on_one_Si": 18, "O_O_bonds": 0}, "structure_from_the_learned_potentials": {"cell_angstrom": [10.5, 10.5, 30.0], "elements": "O O Si O Si Si Si O O O O Si O O O O O O O Si O Si O Si O Si Si O O Si O Si O O O O O Si O O Si O Si Si O O Si O O O O Si Si O O O Si O Si O O O O O O O O Si O Si Si O Hf O O Hf O Hf O O Hf O Hf O O O O O Hf Hf O O Hf O O O O Hf O O Hf O O O O O O O Hf Hf O O O O Hf O Hf O Hf Hf O O Hf Hf Hf O O Hf O O Hf O Hf O O O O Hf O Hf O O O O Li O O O Li O O La O O La O La La O O La La", "tags": "011100011011011010010101011011011011110001000101111110110001100010011101221111111222212112211211212112111122122121222221122211212222211122112121111111111111111111", "positions_angstrom": [[1.367, 3.552, 9.374], [2.667, 3.287, 11.55], [6.942, 4.774, 9.867], [5.942, 2.869, 12.202], [2.68, 0.043, 7.578], [1.785, 3.06, 7.877], [7.221, 2.867, 6.262], [6.083, 0.803, 13.789], [9.293, 0.515, 10.487], [1.906, 1.447, 7.81], [8.066, 9.075, 11.822], [3.394, 8.134, 12.602], [5.672, 4.278, 8.965], [9.079, 6.881, 16.429], [5.791, 4.987, 13.876], [3.459, 10.0, 8.924], [5.763, 6.704, 16.334], [0.466, 3.497, 6.952], [2.461, 7.602, 8.904], [9.303, 8.386, 15.989], [6.526, 1.433, 5.861], [0.781, 6.389, 12.646], [8.234, 2.994, 7.614], [7.83, 10.268, 10.755], [9.153, 5.465, 6.884], [6.799, 5.549, 12.769], [8.102, 3.057, 17.083], [6.089, 9.77, 7.095], [6.512, 0.571, 11.208], [4.077, 9.471, 15.225], [8.081, 5.749, 9.203], [0.3, 10.348, 10.859], [1.541, 0.935, 10.866], [5.876, 3.805, 6.475], [0.556, 5.458, 13.932], [9.865, 7.155, 12.345], [6.356, 5.541, 11.186], [2.51, 1.714, 11.949], [10.291, 7.312, 8.198], [7.688, 7.738, 7.673], [4.943, 3.433, 7.786], [7.372, 6.993, 13.187], [8.811, 6.591, 8.005], [9.366, 3.856, 6.732], [3.839, 0.305, 6.431], [3.664, 8.526, 11.064], [5.399, 0.698, 6.827], [4.02, 1.109, 12.016], [0.02, 3.346, 11.597], [8.034, 4.462, 12.812], [1.88, 7.593, 12.918], [1.317, 3.997, 10.947], [7.548, 3.094, 12.033], [5.242, 8.067, 8.885], [7.754, 3.443, 10.428], [8.796, 8.75, 14.365], [3.756, 8.474, 9.456], [8.5, 3.417, 5.343], [6.584, 8.789, 8.262], [1.857, 1.682, 13.44], [8.414, 1.934, 12.642], [1.533, 9.385, 7.282], [3.312, 3.668, 7.575], [7.314, 9.8, 9.311], [7.47, 1.551, 16.628], [0.505, 9.265, 9.675], [5.182, 1.82, 8.018], [8.602, 7.983, 12.877], [5.978, 7.951, 18.656], [5.597, 1.286, 12.33], [1.046, 8.33, 8.461], [0.221, 9.764, 12.325], [8.419, 9.591, 23.123], [4.921, 0.526, 24.65], [2.746, 3.527, 18.818], [4.585, 6.199, 14.84], [1.509, 9.648, 21.046], [2.599, 5.397, 19.727], [8.543, 4.092, 15.982], [3.986, 6.805, 20.003], [9.93, 6.236, 20.616], [10.167, 5.458, 22.842], [1.415, 4.339, 23.127], [3.169, 0.203, 22.838], [3.168, 5.45, 22.832], [8.943, 1.5, 20.111], [10.169, 0.208, 22.83], [4.403, 1.601, 19.771], [8.598, 0.531, 18.222], [6.669, 6.926, 24.223], [1.417, 0.525, 24.651], [10.309, 5.101, 18.972], [4.252, 7.191, 17.791], [1.415, 2.967, 24.601], [0.37, 8.702, 16.123], [5.606, 9.753, 15.722], [4.914, 2.968, 24.605], [7.578, 0.235, 15.016], [3.167, 2.924, 22.645], [9.392, 2.517, 17.96], [6.829, 8.683, 20.349], [8.416, 5.778, 24.657], [3.119, 0.133, 15.846], [1.354, 6.949, 20.465], [10.216, 9.996, 18.701], [1.009, 1.724, 20.324], [10.168, 8.181, 22.644], [6.668, 8.18, 22.64], [4.982, 3.445, 18.741], [10.169, 6.928, 24.229], [4.918, 5.777, 24.646], [4.258, 4.138, 20.697], [10.169, 2.932, 22.643], [8.843, 4.482, 20.981], [3.169, 6.923, 24.22], [3.168, 8.176, 22.636], [10.17, 1.675, 24.225], [6.67, 0.207, 22.833], [6.669, 1.673, 24.228], [2.88, 2.503, 20.614], [6.977, 10.333, 19.084], [8.42, 0.525, 24.651], [1.418, 9.59, 23.122], [3.169, 1.673, 24.229], [10.279, 0.06, 20.612], [2.378, 6.291, 17.913], [8.418, 8.22, 24.597], [3.082, 8.454, 20.525], [4.918, 8.218, 24.594], [8.42, 2.967, 24.599], [4.918, 4.335, 23.126], [6.669, 5.454, 22.835], [8.419, 4.342, 23.128], [4.882, 5.299, 18.202], [4.92, 9.317, 20.948], [1.34, 4.218, 20.99], [1.421, 8.218, 24.595], [4.92, 9.589, 23.122], [8.295, 7.152, 19.949], [10.06, 3.22, 19.983], [1.42, 5.777, 24.652], [1.112, 3.216, 15.799], [6.663, 2.928, 22.648], [7.03, 3.627, 18.191], [9.454, 2.468, 10.319], [4.47, 7.083, 13.061], [3.635, 7.992, 15.822], [8.544, 9.546, 21.066], [1.275, 9.088, 17.784], [8.329, 9.53, 16.67], [3.196, 8.975, 18.55], [10.03, 3.121, 13.952], [3.171, 5.032, 15.419], [1.317, 5.596, 11.306], [0.974, 10.142, 14.369], [4.672, 2.312, 17.141], [7.393, 6.086, 17.822], [3.218, 2.699, 15.35], [3.558, 9.421, 13.631], [9.435, 0.867, 14.845], [0.83, 5.379, 16.391], [4.866, 0.137, 17.998]]}, "structure_after_r2SCAN": {"cell_angstrom": [10.5, 10.5, 30.0], "elements": "O O Si O Si Si Si O O O O Si O O O O O O O Si O Si O Si O Si Si O O Si O Si O O O O O Si O O Si O Si Si O O Si O O O O Si Si O O O Si O Si O O O O O O O O Si O Si Si O Hf O O Hf O Hf O O Hf O Hf O O O O O Hf Hf O O Hf O O O O Hf O O Hf O O O O O O O Hf Hf O O O O Hf O Hf O Hf Hf O O Hf Hf Hf O O Hf O O Hf O Hf O O O O Hf O Hf O O O O Li O O O Li O O La O O La O La La O O La La", "tags": "011100011011011010010101011011011011110001000101111110110001100010011101221111111222212112211211212112111122122121222221122211212222211122112121111111111111111111", "positions_angstrom": [[1.367, 3.552, 9.374], [2.633, 3.184, 11.602], [6.951, 4.757, 9.856], [5.923, 2.771, 12.145], [2.68, 0.043, 7.578], [1.785, 3.06, 7.877], [7.221, 2.867, 6.262], [6.101, 0.739, 13.824], [9.269, 0.45, 10.496], [1.906, 1.447, 7.81], [8.037, 8.987, 11.818], [3.326, 7.994, 12.577], [5.672, 4.278, 8.965], [8.965, 6.614, 16.379], [5.777, 4.857, 13.844], [3.459, 10.0, 8.924], [5.611, 6.291, 16.342], [0.466, 3.497, 6.952], [2.461, 7.602, 8.904], [9.239, 8.118, 15.959], [6.526, 1.433, 5.861], [0.721, 6.284, 12.624], [8.234, 2.994, 7.614], [7.802, 10.214, 10.784], [9.153, 5.465, 6.884], [6.773, 5.462, 12.761], [8.086, 2.702, 17.179], [6.089, 9.77, 7.095], [6.435, 0.429, 11.246], [3.985, 9.204, 15.253], [8.081, 5.749, 9.203], [0.268, 10.294, 10.892], [1.521, 0.854, 10.951], [5.876, 3.805, 6.475], [0.496, 5.364, 13.921], [9.794, 7.007, 12.264], [6.352, 5.495, 11.176], [2.478, 1.626, 12.051], [10.291, 7.312, 8.198], [7.688, 7.738, 7.673], [4.943, 3.433, 7.786], [7.317, 6.914, 13.182], [8.811, 6.591, 8.005], [9.366, 3.856, 6.732], [3.839, 0.305, 6.431], [3.647, 8.481, 11.069], [5.399, 0.698, 6.827], [3.984, 1.017, 12.126], [0.004, 3.262, 11.593], [8.008, 4.371, 12.788], [1.779, 7.529, 12.881], [1.311, 3.911, 10.967], [7.519, 3.023, 11.977], [5.242, 8.067, 8.885], [7.744, 3.409, 10.382], [8.82, 8.556, 14.344], [3.756, 8.474, 9.456], [8.5, 3.417, 5.343], [6.584, 8.789, 8.262], [1.804, 1.555, 13.537], [8.399, 1.847, 12.524], [1.533, 9.385, 7.282], [3.312, 3.668, 7.575], [7.314, 9.8, 9.311], [7.416, 1.234, 16.699], [0.505, 9.265, 9.675], [5.182, 1.82, 8.018], [8.571, 7.865, 12.836], [5.87, 7.537, 18.67], [5.572, 1.201, 12.373], [1.046, 8.33, 8.461], [0.135, 9.65, 12.327], [8.313, 9.091, 23.154], [4.815, 0.026, 24.681], [2.713, 3.07, 18.841], [4.45, 5.931, 14.791], [1.393, 9.176, 21.08], [2.496, 4.944, 19.757], [8.46, 3.804, 16.111], [3.882, 6.347, 20.016], [9.808, 5.787, 20.667], [10.06, 4.959, 22.872], [1.308, 3.84, 23.158], [3.063, -0.297, 22.87], [3.061, 4.95, 22.863], [8.847, 1.075, 20.162], [10.063, -0.292, 22.862], [4.34, 1.149, 19.85], [8.499, 0.142, 18.278], [6.563, 6.426, 24.254], [1.311, 0.025, 24.682], [10.21, 4.69, 19.016], [4.167, 6.748, 17.817], [1.308, 2.467, 24.632], [0.314, 8.407, 16.109], [5.525, 9.508, 15.686], [4.808, 2.468, 24.636], [7.507, 0.013, 15.049], [3.06, 2.424, 22.676], [9.374, 2.105, 18.01], [6.734, 8.23, 20.376], [8.31, 5.279, 24.688], [2.997, -0.189, 15.942], [1.258, 6.476, 20.519], [10.107, 9.582, 18.733], [0.928, 1.266, 20.321], [10.061, 7.682, 22.675], [6.562, 7.68, 22.671], [5.0, 3.034, 18.87], [10.062, 6.429, 24.26], [4.812, 5.277, 24.677], [4.168, 3.691, 20.759], [10.063, 2.432, 22.674], [8.754, 4.02, 21.021], [3.063, 6.424, 24.251], [3.062, 7.676, 22.667], [10.064, 1.175, 24.256], [6.564, -0.293, 22.864], [6.563, 1.173, 24.26], [2.794, 2.042, 20.632], [6.897, 9.885, 19.117], [8.313, 0.025, 24.682], [1.312, 9.09, 23.153], [3.062, 1.173, 24.26], [10.181, -0.373, 20.651], [2.302, 5.841, 17.943], [8.312, 7.72, 24.628], [2.966, 7.985, 20.554], [4.811, 7.718, 24.625], [8.314, 2.467, 24.63], [4.812, 3.835, 23.157], [6.563, 4.955, 22.866], [8.312, 3.842, 23.16], [4.858, 4.856, 18.247], [4.814, 8.835, 20.984], [1.254, 3.737, 21.016], [1.314, 7.719, 24.626], [4.813, 9.089, 23.154], [8.168, 6.686, 19.97], [9.979, 2.784, 20.009], [1.314, 5.278, 24.684], [0.901, 3.05, 15.881], [6.557, 2.428, 22.679], [7.043, 3.249, 18.327], [9.432, 2.397, 10.338], [4.315, 6.851, 13.012], [3.582, 7.701, 15.811], [8.45, 9.084, 21.095], [1.226, 8.817, 17.776], [8.272, 9.245, 16.651], [3.09, 8.539, 18.59], [9.958, 2.964, 13.939], [3.095, 4.722, 15.406], [1.314, 5.508, 11.308], [0.883, 9.939, 14.377], [4.675, 1.912, 17.272], [7.306, 5.691, 17.78], [3.022, 2.423, 15.698], [3.507, 9.237, 13.657], [9.33, 0.698, 14.81], [0.688, 5.224, 16.392], [4.786, -0.303, 18.08]]}, "run_times": ["melt and quench of 2 cells with the learned potential PET-MAD, 64 runs (162 atoms): 2,010 to 5,324 s each on 4 vCPUs (AMD EPYC, Intel Xeon).", "r²SCAN relaxation, 127 runs (162 atoms): 122 to 1,111 s each on 16 vCPUs (AMD EPYC, Intel Xeon).", "HSE06 single point, 4 runs (162 atoms): 418 to 564 s each on 16 vCPUs (AMD EPYC)."]}